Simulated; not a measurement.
{"formula": "SmCu2Sn2", "space_group": "P4/nmm", "property": "relaxed structure and formation energy", "method": {"name": "r²SCAN", "program": "our DFT code", "known_error": "On compounds of trivalent lanthanides with 4f in the core in our tests, it missed measured volumes by 1.5% and five formation enthalpies by 0.1 eV per atom on average. Its competing phases and elements may have used one too. Put on one zero, their energies agreed within 0.13 meV per atom in nine of ten, but about one magnetic run in fifty ended in another state."}, "notes": ["A learned potential took the relaxation's first steps, and DFT finished it. No distortion of lower symmetry was looked for, except any that an order of spins or orbitals brings, so the crystal may be unstable against one.", "The values with spin–orbit coupling rest on a further run, with no atom moved. All the others leave it out. The coupling's change in the states at the Fermi level is from a coarse mesh of k-points, which in our tests left it up to 0.06 per eV per atom off.", "The hull is built from a list of measured and predicted phases of these elements, in the same method. Most of those were relaxed by a learned potential and then loosely by DFT, which in a few left the potential's cell as it was.", "The states at the Fermi level are averaged over about 0.1 eV.", "A label such as Cu1 counts that element's sites, in the structure's order.", "Sm is calculated as trivalent, with its 4f electrons held in the core, so their moment and levels are left out. Its PAW file is pslibrary's, regenerated with an added f projector that was set by agreement with VASP.", "Holding 4f in the core leaves false steps in formation energy from one lanthanide to the next. The energy above the hull mostly cancels these steps. r²SCAN puts grey tin, the reference for Sn, about 0.1 eV per atom too far below white tin, the metal (against the real difference in Mehl et al., arXiv:2010.07168). So a metal's formation energy can be about 0.1 eV too high for each Sn atom, as our fit to measured intermetallics also finds, with a wide scatter. That changes its energy above the hull only where elemental Sn is a competing phase. A frozen 4f shell overstates the lanthanides' contraction. In our r²SCAN tests against measured cells, insulators' volumes were typically 2% too large with Pr or Nd and 1 to 2% too small with Dy to Tm, against 0.5% too large with Y, La or Lu.", "Its values with spin–orbit coupling are our DFT code's without it, plus the changes that VASP finds in r²SCAN, since our DFT code can't add it with our PAW files that hold 4f electrons in the core."], "caution": "Some of these results are doubtful; see the notes after them.", "structure": {"origin_choice": 2, "cell": {"a": 4.412, "c": 10.563}, "sites": [["Sm", "2c", 0.25, 0.25, 0.2371], ["Cu", "2a", 0.75, 0.25, 0], ["Cu", "2c", 0.25, 0.25, 0.6364], ["Sn", "2b", 0.75, 0.25, 0.5], ["Sn", "2c", 0.25, 0.25, 0.8728]], "relaxed_in": "r²SCAN", "before_relaxation": {"source": "a calculated one from the Materials Project", "space_group": "P4/nmm", "origin_choice": 2, "cell": {"a": 4.396, "c": 10.657}, "sites": [["Sm", "2c", 0.25, 0.25, 0.2384], ["Cu", "2a", 0.75, 0.25, 0], ["Cu", "2c", 0.25, 0.25, 0.637], ["Sn", "2b", 0.75, 0.25, 0.5], ["Sn", "2c", 0.25, 0.25, 0.8722]]}}, "values": {"formation_energy_eV_per_atom": -0.428, "energy_above_hull_meV_per_atom": 4, "band_gap_eV": 0.0, "states_at_fermi_level_per_eV_per_atom": 0.31, "unenhanced_sommerfeld_coefficient_mJ_per_K2_per_mol_of_atoms": 0.73, "density_g_per_cm3": 8.32, "volume_Å3_per_atom": 20.56, "magnetic_order_without_4f_moments": "none", "formation_energy_with_spin_orbit_eV_per_atom": -0.425, "band_gap_with_spin_orbit_eV": 0.0, "states_at_fermi_level_with_spin_orbit_per_eV_per_atom": 0.31, "dimensions_of_bonding": 3, "is_polar": false, "nearest_neighbours_Å": {"Cu–Sn": 2.5, "Sm–Sn": 3.33}, "neighbours": {"Sm": "8 Sn (4 at 3.33 and 4 at 3.55 Å) and 8 Cu (4 at 3.34 and 4 at 3.39 Å) [1 more Sn at 3.85 Å]", "Cu1": "4 Sn at 2.58 Å, 4 Cu at 3.12 Å and 4 Sm at 3.34 Å", "Cu2": "5 Sn (1 at 2.50 and 4 at 2.63 Å) and 4 Sm at 3.39 Å", "Sn1": "4 Cu at 2.63 Å, 4 Sn at 3.12 Å and 4 Sm at 3.55 Å [distorted cuboctahedron]", "Sn2": "5 Cu (1 at 2.50 and 4 at 2.58 Å) and 4 Sm at 3.33 Å [1 more Sm at 3.85 Å]"}, "lowest_mixture_of_other_formulas": [{"formula": "Sm3Cu4Sn4", "space_group": "Immm", "share_of_atoms": 0.733, "formation_energy_eV_per_atom": -0.59, "structure_is_from": "the Materials Project"}, {"formula": "Cu", "share_of_atoms": 0.133}, {"formula": "Sn", "share_of_atoms": 0.133}], "energy_above_that_mixture_meV_per_atom": 4}, "measured": ["The measured Néel temperature is 8 K, by resistivity and magnetic measurements (Görlich et al., Acta Physica Polonica A, 1997). The calculation holds the 4f electrons of Sm in the core, and so leaves out their moments."], "notes_on_the_results": {"notes": ["The formation energy is relative to rhombohedral Sm, fcc Cu and grey Sn.", "Learned potentials relaxed some other structures of this formula and put them higher, and DFT didn't calculate them, so one may still be lower. The nearest is in space group I4/mmm, and is estimated to lie about 25 meV per atom higher.", "The relaxed crystal is itself among the listed phases, one from the Materials Project, and the Materials Project or the COD lists a sample in its space group.", "No lower state came from starting with parallel or opposed spins."]}, "run_times": {"relaxation_and_ground_state": ["The learned potential PET-OMat, first guess at the structure, which DFT may not use (10 atoms): 9 s on 4 vCPUs (AMD EPYC).", "Our DFT code, r²SCAN single point, 8 runs (10 atoms): from 12 s (192 k-points, light settings) to 29 s (432 k-points) on 4 vCPUs (AMD EPYC), summing to 2.3 min.", "Our DFT code, r²SCAN single point, 4 runs (20 atoms, spin-polarised, light settings): from 13 s to 27 s (both of those: 96 k-points) on 16 vCPUs (AMD EPYC), summing to 70 s.", "Our DFT code, r²SCAN relaxation (10 atoms, 196 k-points, 5 steps): 12 s on 16 vCPUs (AMD EPYC).", "Our DFT code, r²SCAN single point with band energies (10 atoms, 256 k-points, bands at 121 k-points): 12 s on 16 vCPUs (AMD EPYC)."]}}